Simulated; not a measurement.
{"formula": "SrHfSi2O7", "space_group": "C2", "property": "spontaneous polarisation and its reversal", "method": {"name": "r²SCAN, by the Berry phase along a path from a relaxed non-polar structure, at 0 K", "program": "The DFT code, with our own scripts for that structure, the path, the branch and the barrier", "known_error": "No measurement tests this route's polarisation, but those of 22 ferroelectric phases were typically 28% from the measured ones in our tests."}, "notes": ["The polarisation by this route is the change from the reference, a non-polar structure halfway to the reversed crystal, on the one branch that the Berry phase follows over 7 points of a path from there to the crystal, which are interpolated and not relaxed. It is the charge that this route carries, and one that moves other atoms, or turns whole molecules, can give another size or the opposite sign.", "The reference was relaxed with its symmetry held, and is given with its own axes, origin and order of sites.", "The shifts of the crystal's sites run from the reference to the crystal, and are measured from the mean of the O atoms.", "The reference is the top of the path. Another route could be easier.", "The ideal field comes from the path's steepest slope of the energy against the polarisation, with the whole crystal turning over at once. Real crystals switch at far lower fields, by moving the walls between domains, if they don't break down first.", "Of two far references that were found, DFT was given only the one that a learned potential, PET-OMat, chose after relaxing each itself. No value here is the potential's.", "References were sought only in the crystal's primitive cell. An antipolar order that needs a larger cell wasn't tried, and could lie far lower, even below the crystal.", "The values leave out spin–orbit coupling.", "The remaining notes are on the crystal's structure and ground state.", "The gap in r²SCAN is typically 20 to 30% too narrow, by our tests."], "caution": "Some of these results are doubtful; see the notes after them.", "values": {"spontaneous_polarisation_μC_per_cm2": null, "switching_barrier_upper_bound_meV_per_atom": 666, "polar_well_depth_upper_bound_meV_per_atom": null, "ideal_switching_field_upper_bound_MV_per_cm": 176, "polarisation_by_this_route_μC_per_cm2": 126, "its_components_along_the_axes_μC_per_cm2": {"b": -126}, "quanta_between_branches_μC_per_cm2": {"b": 99.2}, "shifts_along_the_polarisation_Å": {"Sr": 1.15, "Hf": 0.29, "Si": 0.94, "O1": -0.68, "O2": 0.43, "O3": 0.0, "O4": -0.09}, "reference_band_gap_eV": 2.35, "reference_energy_above_the_crystal_meV_per_atom": 666, "reference_structure": {"space_group": "C2/m", "cell": {"a": 7.232, "b": 6.595, "c": 5.049, "beta": 93.78}, "sites": [["Sr", "2a", 0, 0, 0], ["Hf", "2b", 0, 0.5, 0], ["Si", "4f", 0.25, 0.25, 0.5], ["O", "2c", 0, 0, 0.5], ["O", "4i", 0.3352, 0, 0.3502], ["O", "8j", 0.1658, 0.3033, 0.2045]]}}, "structure": {"cell": {"a": 7.023, "b": 8.707, "c": 4.674, "beta": 100.18}, "sites": [["Sr", "2a", 0, 0, 0], ["Hf", "2a", 0, 0.5993, 0], ["Si", "4c", 0.2095, 0.2749, 0.4256], ["O", "2b", 0, 0.2101, 0.5], ["O", "4c", 0.1361, 0.7794, 0.276], ["O", "4c", 0.1737, 0.436, 0.2461], ["O", "4c", 0.2218, 0.6428, 0.7806]], "relaxed_in": "r²SCAN", "starting_structure": "a calculated one from the Open Quantum Materials Database"}, "ground_state": {"method": "r²SCAN", "program": "dft", "energy_above_hull_meV_per_atom": 26, "magnetic_order": "none"}, "notes_on_the_results": {"notes": ["The polarisation is given as this route's and not as the crystal's, since the route breaks covalent bonds of O, and so doesn't show that a field could reverse the crystal.", "The path has a gap at every point that was calculated.", "The reference lies so high that it says little of how firmly the crystal is polar, and no depth is given for the polar well.", "The search went on to far references, which take a large shear, or a shift of over 1.2 Å for some atom or 0.56 Å as a root mean square. Their paths' values are printed only for comparison, since a real crystal may well not switch by so long a route.", "A far one, in space group Immm, lies 1515 meV per atom above the crystal. Its unrelaxed path's barrier is 1775 meV per atom, and it carries 126 μC/cm².", "The remaining notes are on the crystal's structure and ground state.", "The crystal lies 26 meV per atom above another structure of this formula, one from OQMD in space group P2_1/c."]}, "run_times": {"this_property": ["r²SCAN relaxation, 3 runs (11 atoms): from 9 s (96 k-points, 2 steps) to 31 s (81 k-points, 13 steps) on 4 vCPUs (AMD EPYC), summing to 59 s.", "r²SCAN relaxation, 2 runs (11 atoms): 7 s (256 k-points, 2 steps) and 8 s (144 k-points, 4 steps) on 16 vCPUs (AMD EPYC).", "r²SCAN single point (11 atoms, 320 k-points): 21 s on 4 vCPUs (AMD EPYC).", "r²SCAN single point with band energies, 2 runs (11 atoms): 7 s (96 k-points, bands at 161 k-points) and 7 s (144 k-points, bands at 126 k-points) on 16 vCPUs (AMD EPYC).", "r²SCAN single point with band energies, 2 runs (11 atoms): 9 s (96 k-points, bands at 5 k-points) and 11 s (144 k-points, bands at 22 k-points) on 4 vCPUs (AMD EPYC).", "r²SCAN single point with Berry-phase polarisation, 8 runs (11 atoms): from 16 s to 32 s (both of those: 7×7×7 k-mesh) on 4 vCPUs (AMD EPYC), summing to 3.4 min.", "r²SCAN single point with Berry-phase polarisation, 9 runs (11 atoms, 8×8×8 k-mesh): 14 to 24 s each on 16 vCPUs (AMD EPYC), summing to 2.6 min.", "The learned potential PET-OMat, screening of polarisation-switching paths (11 atoms, 2 paths): 15 s on 4 vCPUs (AMD EPYC).", "Together these used 71 vCPU-minutes."]}}